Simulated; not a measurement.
{"formula": "Pd3PtSe8", "space_group": "R-3m", "property": "plasma frequency and Fermi velocity", "method": {"name": "r²SCAN+rVV10", "program": "The DFT code and BoltzTraP2 26.3.1", "known_error": "In our tests on 28 metals, its plasma frequencies missed the measured ones by 13% in the median and were mostly too high, most of all in the magnets Fe and FeSn, at 1.7 and 2.6 times the measured."}, "notes": ["BoltzTraP2 interpolated the bands from 595 irreducible k-points. The sums over the Fermi surface are at 300 K, without spin–orbit coupling. The plasma frequency is Drude's, unscreened. All electrons are taken to have one mean free path λ, which isn't calculated. Correlations that make electrons heavier are left out."], "structure": {"cell": {"a": 7.365, "c": 16.943}, "sites": [["Pd", "9d", 0.5, 0, 0.5], ["Pt", "3b", 0, 0, 0.5], ["Se", "6c", 0, 0, 0.2451], ["Se", "18h", 0.1661, 0.8339, 0.5785]], "relaxed_in": "r²SCAN+rVV10", "starting_structure": "a calculated one from the Alexandria database"}, "values": {"plasma_frequency_eV": 1.51, "rms_fermi_velocity_1e5_m_per_s": 3.33, "resistivity_times_mean_free_path_1e-16_ohm_m2": 73.8, "lowest_plasma_frequency_eV": 1.47, "highest_plasma_frequency_eV": 1.59, "resistivity_times_mean_free_path_along_best_axis_1e-16_ohm_m2": 64.1, "resistivity_times_mean_free_path_along_worst_axis_1e-16_ohm_m2": 79.8}, "ground_state": {"method": "r²SCAN+rVV10", "program": "dft", "energy_above_hull_meV_per_atom": 32, "magnetic_order": "none"}, "notes_on_the_results": {"notes": ["The plasma frequency is 1.47 eV in the ab plane and 1.59 along c, with a root mean square of 1.51. On their own k-mesh, these sums have 0.17 states per eV and atom at the Fermi level.", "The resistivity times λ is 79.8 × 10⁻¹⁶ Ω m² in the ab plane and 64.1 along c, with a harmonic mean of 73.8.", "The remaining notes are on the crystal's structure and ground state.", "The crystal's relaxation began in space group C2/m with 12 atoms in the primitive cell, and ended within 0.03 Å of the higher symmetry of space group R-3m."]}, "run_times": {"this_property": ["r²SCAN+rVV10 single point with band energies, 5 runs (12 atoms, 189 k-points): from 19 s (bands at 88 k-points) to 41 s (bands at 320 k-points) on 16 vCPUs (AMD EPYC), summing to 2.7 min.", "BoltzTraP2, band interpolation and Boltzmann transport, 3 runs (12 atoms, 7 bands): from 3 s (595 irreducible k-points) to 5 s (230 irreducible k-points) on 4 vCPUs, summing to 12 s.", "Together these used 44 vCPU-minutes."]}}